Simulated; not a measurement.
{"formula": "BaTb2S4", "space_group": "Pnma", "property": "orbital make-up of the electronic states", "method": {"name": "r²SCAN+rVV10, with Löwdin's projections of the states", "program": "our DFT code", "known_error": "In our tests on 61 crystals, our DFT code and VASP agreed within 0.05 eV on a centre and 1 point on a share nine times in ten, but another choice of orbitals often changes a share by 10 to 60% of itself, and typically moves a centre by 0.1 eV, or by 0.3 for an early metal's d and 0.7 for a metal's p."}, "notes": ["Our DFT code projects the states on free atoms' orbitals, made orthogonal by Löwdin's method, and our own script averages over energy, so counts and shares are approximate.", "A shell's centre is the mean energy of the middle 80% of its filled states, over all its element's atoms, and its marks are the means around their 10% and 90% points. Its count includes its share of the bonds, so a formally empty shell has one too.", "Energies are from the valence-band top, and states are counted down to −17 eV. A shell may have gaps between its marks, so its centre is a mean and needn't be a level. Weight in a distant band can pull a mark far out, and the centre too.", "The shares of the highest filled and the lowest empty state are means over any states that are degenerate with them. Those within 0.3 eV can differ, since a flatter band nearby can outweigh that state.", "The rest of the states lies in shells that aren't named, such as most elements' outer s, or in no orbital, as between the atoms. Most metals' empty p shells aren't projected on, so their neighbours' counts and shares take in part of that weight.", "The empty d shell of Ba is projected on for the shares, and not for the counts.", "The d shells of Ba and Tb are wide enough to take in part of the neighbours' states, so their weight in the filled states can be too high.", "These states are calculated without spin–orbit coupling, which would split Ba 5p.", "The remaining notes are on the crystal's structure and ground state.", "Tb is calculated as trivalent, with its 4f electrons held in the core, so their moment and levels are left out. Its PAW file is pslibrary's, regenerated with an added f projector that was set by agreement with VASP.", "The gap in r²SCAN+rVV10 is usually too narrow, but the 4f levels that are left out, above all Pr's and Tb's, can really lie inside a wide gap, and make the real one narrower still."], "values": {"filled_shells": {"Ba 5p": {"electrons_per_atom": 6.0, "centre_eV": -11.94, "lower_mark_eV": -12.7, "upper_mark_eV": -10.9}, "Tb 5d": {"electrons_per_atom": 1.8, "centre_eV": null, "lower_mark_eV": null, "upper_mark_eV": -1.1}, "S 3p": {"electrons_per_atom": 4.9, "centre_eV": -1.7, "lower_mark_eV": -2.9, "upper_mark_eV": -0.6}}, "shares_within_0.3_eV_of_the_valence_band_top_percent": {"S 3p": 94, "Tb 5d": 3, "Ba 5d": 1, "the rest": 2}, "shares_within_0.3_eV_of_the_conduction_band_bottom_percent": {"Tb 5d": 52, "Ba 5d": 34, "S 3p": 5, "the rest": 8}, "shares_of_the_highest_filled_state_percent": {"S 3p": 96, "Tb 5d": 2, "the rest": 2}, "shares_of_the_lowest_empty_state_percent": {"Tb 5d": 53, "Ba 5d": 35, "S 3p": 3, "the rest": 8}}, "structure": {"cell": {"a": 12.22, "b": 4.044, "c": 14.525}, "sites": [["Ba", "4c", 0.2432, 0.25, 0.1614], ["Tb", "4c", 0.0697, 0.25, 0.392], ["Tb", "4c", 0.0781, 0.25, 0.8979], ["S", "4c", 0.0808, 0.25, 0.5781], ["S", "4c", 0.2916, 0.25, 0.8345], ["S", "4c", 0.3737, 0.25, 0.5229], ["S", "4c", 0.4791, 0.25, 0.2827]], "relaxed_in": "r²SCAN+rVV10", "starting_structure": "a calculated one from the Materials Project"}, "ground_state": {"method": "r²SCAN+rVV10", "program": "our DFT code", "energy_above_hull_meV_per_atom": 0, "magnetic_order_without_4f_moments": "none"}, "notes_on_the_results": {"notes": ["Part of Tb 5d lies far down, among the s bands, which pull its lower mark down to −11.3 eV, and can pull its centre too, which comes out at −3.18 eV, so neither is given as a value.", "The highest energy at which Ba 5p holds most of the states is −11.61 eV, with no empty range between that and the next filled states."]}, "run_times": {"this_property": ["Our DFT code, r²SCAN+rVV10 single point with density of states, 2 runs (28 atoms, 54 k-points, 280-point k-mesh for the density of states): 85 s to 1.8 min each on 16 vCPUs (AMD EPYC).", "Of these, the runs added for the analysis of the shells (methods run: r²SCAN+rVV10) used 23 vCPU-minutes.", "Of these, the runs added for the analysis of the band edges (methods run: r²SCAN+rVV10) used 29 vCPU-minutes.", "A calculation may also rest on runs that weren't added for it."]}}